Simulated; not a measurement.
{"formula": "LaAl4", "space_group": "Imma", "property": "orbital make-up of the electronic states", "method": {"name": "r²SCAN, with Löwdin's projections of the states", "program": "our DFT code", "known_error": "In our tests on 61 crystals, our DFT code and VASP agreed within 0.05 eV on a centre and 1 point on a share nine times in ten, but another choice of orbitals often changes a share by 10 to 60% of itself, and typically moves a centre by 0.1 eV, or by 0.3 for an early metal's d and 0.7 for a metal's p."}, "notes": ["Our DFT code projects the states on free atoms' orbitals, made orthogonal by Löwdin's method, and our own script averages over energy, so counts and shares are approximate.", "A shell's centre is the mean energy of the middle 80% of its filled states, over all its element's atoms, and its marks are the means around their 10% and 90% points. Its count includes its share of the bonds, so a formally empty shell has one too.", "Energies are from the Fermi level, and states are counted down to −12 eV, or −17 for La 5d and Al 3p. A shell may have gaps between its marks, so its centre is a mean and needn't be a level. Weight in a distant band can pull a mark far out, and the centre too.", "Densities of states are of both spins, and are converged to about 5%, except beside narrow peaks and in dips. Those at the Fermi level are averaged over about 0.1 eV, so beside a steep edge they take in its tail.", "The rest of the states lies in shells that aren't named, such as most elements' outer s, or in no orbital, as between the atoms. Most metals' empty p shells aren't projected on, so their neighbours' counts and shares take in part of that weight.", "The d shell of La is wide enough to take in part of the neighbours' states, so its weight in the filled states and at the Fermi level can be too high.", "The f shell of La is empty in the free atom, so its count is mixed in from other states, and its weight in the filled states and at the Fermi level depends much on the projection."], "structure": {"cell": {"a": 4.485, "b": 6.694, "c": 13.903}, "sites": [["La", "4e", 0, 0.25, 0.3831], ["Al", "4a", 0, 0, 0], ["Al", "4e", 0, 0.25, 0.615], ["Al", "8h", 0, 0.0517, 0.8027]], "relaxed_in": "r²SCAN", "starting_structure": "a guess, made by putting other elements into a structure that a learned potential had relaxed, and scaling its cell"}, "values": {"filled_shells": {"La 5d": {"electrons_per_atom": 2.7, "centre_eV": -2.27, "lower_mark_eV": -5.5, "upper_mark_eV": -0.7}, "La 4f": {"electrons_per_atom": 0.1, "centre_eV": -1.46, "lower_mark_eV": -4.1, "upper_mark_eV": -0.1}, "Al 3p": {"electrons_per_atom": 2.0, "centre_eV": -3.37, "lower_mark_eV": -8.5, "upper_mark_eV": -0.9}}, "states_at_the_fermi_level_per_eV_per_atom": 0.3, "mean_states_per_eV_per_atom_in_ranges_from_the_fermi_level": {"−1.5 to 0 eV": 0.43, "−0.3 to 0 eV": 0.3, "0 to 0.3 eV": 0.33, "0 to 1.5 eV": 0.51}, "shares_at_the_fermi_level_percent": {"Al 3p": 52, "La 5d": 23, "La 4f": 7, "the rest": 18}, "states_at_the_fermi_level_per_eV_per_atom_of_its_element": {"La 5d": 0.35, "La 4f": 0.099, "Al 3p": 0.2}}, "ground_state": {"method": "r²SCAN", "program": "our DFT code", "energy_above_hull_meV_per_atom": 43, "magnetic_order": "none"}, "notes_on_the_results": {"notes": ["Within 1.5 eV of the Fermi level the density of states, per eV and atom and averaged over about 0.1 eV, is highest (0.88) at the lower end of that range. Within 1.5 eV of the Fermi level it is lowest (0.23) at −0.45 eV.", "The remaining notes are on the crystal's structure and ground state.", "Another structure of this formula, one from the Materials Project in space group I4/mmm, lies 38 meV per atom below the crystal."]}, "run_times": {"this_property": ["Our DFT code, r²SCAN single point with density of states (10 atoms, 8×8×8 k-mesh, 15×15×15 k-mesh for the density of states): 36 s on 16 vCPUs (Intel Xeon)."]}}